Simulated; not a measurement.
{"series": "XPS lines: one dangling bond's passivants (at H185, a dangling bond on C, backed by three Si) in a stack of SiO₂ on the polar faces of 4H-SiC, by the passivant", "what_changes": "the passivant. The atom with the hole differs too, as each member says", "about": "These values are gathered from the members' own records, and the series may have further members that aren't given here. A pair of members is compared in the methods that have both. The methods disagree on it if two put it in opposite orders, each by more than any stated margin, and it's otherwise too close to tell if one is within that margin. Signs are counted likewise. A percentage is null where the mean size is within the margin. Agreement between methods doesn't show that they're right.", "quantities": [{"quantity": "the change that the defect makes in an atom's O 1s binding energy, in eV, with the defect in charge 0", "methods_and_checks": ["XPS binding energies by ΔSCF in VASP 6.6.1, with plane waves to 420 eV and PAW potentials, in the screened hybrid HSE06, the meta-GGA r²SCAN and the GGA PBEsol, each self-consistent. A binding energy is the total energy with one core electron taken from one atom, less the ground state's, with the atoms held. The valence electrons relax about the hole. The hole is spherical and has no spin, and the other core electrons are frozen, so there are no multiplets, spin–orbit splittings, satellites or widths. The structures were relaxed beforehand in our DFT code's HSE06. The runs have the one k-point (¼, ¼, ¼). The electron leaves the cell, and the hole's periodic images are removed by this study's own solution of Komsa and Pasquarello's model, with the layers' calculated optical permittivities. That leaves a lone hole at its nearest interface, with the thick layer on each side going on for ever, and with any layer of under 8.5 Å between them as it is. No layer has free carriers. The defect has the lowest form that a search found near its site, from starts that were built by rule or proposed by learned potentials. It's named as it was built, and its bonds show what it became. Only a few of the added and near atoms have a hole. Most near ones were picked for a bond to an added atom or for the largest change of their potential in our DFT code, so they aren't typical. Each charge has the spin that a search for lower electronic states found in our DFT code, and keeps it with the hole. Of the charges that stayed at the defect, those given are up to three that HSE06 has lowest as the Fermi level crosses the gap of 4H-SiC, with the one at its top, and the neutral one of a bare O vacancy. None under −4 was tried, and those over +4 only for some impurities and added protons. The defect's own images are removed by that model too, with static permittivities, and its cell is lined up with the clean stack at the far atoms. Each binding energy is calculated as a difference from the same line in a gas, and put on an absolute scale by the measured O 1s at 539.9 eV in H₂O (as given in Huang, J. Chem. Theory Comput., 20, 7990, 2024). A shift uses no measured value. The valence edge of 4H-SiC is its bulk's, at the layer's middle in the clean stack, in each functional's own bands, and a crystal's includes spin–orbit coupling. Its distance from this cell's last filled level is our DFT code's, with r²SCAN's for PBEsol. A measurement from the Fermi level is higher by that level's height over the edge. Against measurements, this study's HSE06 values (r²SCAN's at metals) were off on average by 0.32 eV (28.4%) in 55 shifts of atoms at interfaces or defects (with the right sign in 50 of the 51 of 0.3 eV or more), 0.33 eV (12.1%) in 16 shifts between layers (with the right sign in 16 of the 16 of 0.3 eV or more) and 0.42 eV (42% of a typical shift of 1 eV) in 38 lines counted from another element's or from a metal's Fermi level. Our marks are 25% with nine right signs in ten for each of the first two groups, and 0.5 eV for the third. By those, the first misses. Without GeO₂'s values, whose miss led us to change Ge's PAW file, the first group was 0.29 eV (26.6%) off, and the first misses. 49 more measured values have no calculated one. A measured peak's assignment to a bonding is itself often inferred, and some were measured on another shell, as Ga's and Ge's 3d. Of the shifts in the first two groups, O's 12 were 0.50 eV (32.1%) off. As a test of the frozen core, HSE06's shifts between gas molecules were set against all-electron ΔSCF in PySCF: O 1s was, on average over 15 shifts, 0.02 eV (1%) off. Each value is one atom's, in one small model, and atoms of one bonding differ by a few tenths of an eV in a glass. The core is frozen but for the hole."], "members": [{"member": "a dangling bond on C, backed by three Si, with Cl (built at H185), 0.1 Å into the 4H-SiC from interface 2: O273, 3.3 Å from the defect's centre, with bonds to two Si", "HSE06": -0.27, "r²SCAN": -0.28, "PBEsol": -0.26}, {"member": "a dangling bond on C, backed by three Si, with P in place of the C (built at H185 and C4), 0.3 Å into the 4H-SiC from interface 2: O273, 3.1 Å from the defect's centre, with bonds to two Si", "HSE06": -0.19, "r²SCAN": -0.19, "PBEsol": -0.18}], "agreement": {"margin": 0.1, "all methods": {"on_each_member's_sign": {"agree": 2, "disagree": 0}, "on_each_pair's_order": {"agree": 0, "disagree": 0, "too_close_to_tell": 1}}, "r²SCAN against HSE06": {"on_each_member's_sign": {"agree": 2, "disagree": 0}, "on_each_pair's_order": {"agree": 0, "disagree": 0, "too_close_to_tell": 1}, "mean_difference": -0.005, "mean_absolute_difference_as_percent_of_the_mean_size": 2.2, "mean_absolute_difference_in_changes_between_members_as_percent_of_their_mean_size": null}, "PBEsol against HSE06": {"on_each_member's_sign": {"agree": 2, "disagree": 0}, "on_each_pair's_order": {"agree": 0, "disagree": 0, "too_close_to_tell": 1}, "mean_difference": 0.01, "mean_absolute_difference_as_percent_of_the_mean_size": 4.3, "mean_absolute_difference_in_changes_between_members_as_percent_of_their_mean_size": null}}}]}